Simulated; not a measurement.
{"series": "Quadrupole couplings: oxygen vacancies in amorphous In–Ga–Zn oxide (In:Ga:Zn = 5:1:3)", "what_changes": "the site", "about": "These values are gathered from the members' own records, and the series may have further members that aren't given here. A pair of members is compared in the methods that have both. The methods disagree on it if two put it in opposite orders, each by more than any stated margin, and it's otherwise too close to tell if one is within that margin. Signs are counted likewise. A percentage is null where the mean size is within the margin. Agreement between methods doesn't show that they're right.", "quantities": [{"quantity": "the size of ⁷¹Ga's C_Q at a metal with a share of the trapped electrons at charge 0, in MHz", "methods_and_checks": ["Plane-wave PAW DFT in VASP 6.6.1, with the potentials In_d, Ga_d_GW, Zn, O and H, at 450 eV, in a periodic amorphous cell of about 72 metal atoms, made self-consistent at the one k-point (¼, ¼, ¼). Each run begins with a rough one in PBEsol, which in a charged cell gives a BRMIX warning, as it starts from neutral atoms. Every run is a single point at a structure that r²SCAN relaxed in our DFT code, in a cell that a learned potential had quenched. A defect's structure is a minimum from a search about one site. It needn't be the lowest there, nor its charge the stable one. The cell has one defect for about 100 O, and a uniform background cancels any charge. Its O are matched to the perfect film's by the least movement, which also names any vacant site, and a distance from the defect is from the nearest of that site and its H. r²SCAN and LAK are meta-GGAs, and HSE06 is a screened hybrid. A quadrupole coupling, as NMR sees it, is C_Q = eQV_zz/h, where V_zz is the largest principal value in size of the electric field gradient at the nucleus, with the atoms at rest and no spin. η is that tensor's asymmetry, from 0 to 1, and near 1 the sign of C_Q means little. Q is 2.85783 for ²H, −25.58 for ¹⁷O, 772 for ¹¹⁵In, 107 for ⁷¹Ga and 122 for ⁶⁷Zn, in mb (Pyykkö, Mol. Phys. 116, 1328, 2018), the last good to 8%. The cores are frozen, so their polarisation is left out. The atoms described are any H, any hydroxyl's O, the nearest metal to any H on metal and, where electrons are trapped, the nearby metal or pair of metals whose spheres gain most s electrons in r²SCAN. Beside an H, those must also match the metals that hold the electrons in our DFT code. If that leaves no O or no metal, the most changed one is added, which is that within 4 Å whose 1s level the defect moves most, up or down. In, Ga and Zn count as bonded to O within 2.65, 2.35 and 2.5 Å, and to H within 2.45, 2.2 and 2.25, and H to O within 1.3. Against PySCF's r²SCAN with all electrons in 11 small molecules, the gradients at In, Ga and Zn were on average 10 to 12% too small with the usual potentials, and 2 to 4% with semicore ones, which free the next s and p shells. With either they were about 4% too small at O, and 3% too large at H. In four cells of amorphous InGaZnO₄, semicore potentials raised In's by 10%, Ga's by 9% and Zn's by 4%. No value here is corrected for that. In five defects' cells with the usual potentials, a cutoff of 600 eV or four k-points moved an element's in r²SCAN by under 1% on average. No larger cell was tried, and no second code has repeated a film. Against seven measured couplings of Zn, Ga and O in crystalline oxides and hydroxides, r²SCAN's median miss was 20%, which misses our bar of 15%, LAK's 20% and HSE06's 18%. r²SCAN's were 20 to 26% too small at three Ga, 43% at the one Zn, and up to 17% too large at three O. With semicore potentials, which we tried afterwards, its median miss was 18%. We found none at In or H, or in a film."], "members": [{"HSE06": 14.9}, {"member": "cell 5, site 83, Ga 47 (3 O)"}]}, {"quantity": "the size of ¹¹⁵In's C_Q at the most changed metal within 4 Å at charge +2, in MHz", "methods_and_checks": ["Plane-wave PAW DFT in VASP 6.6.1, with the potentials In_d, Ga_d_GW, Zn, O and H, at 450 eV, in a periodic amorphous cell of about 72 metal atoms, made self-consistent at the one k-point (¼, ¼, ¼). Each run begins with a rough one in PBEsol, which in a charged cell gives a BRMIX warning, as it starts from neutral atoms. Every run is a single point at a structure that r²SCAN relaxed in our DFT code, in a cell that a learned potential had quenched. A defect's structure is a minimum from a search about one site. It needn't be the lowest there, nor its charge the stable one. The cell has one defect for about 100 O, and a uniform background cancels any charge. Its O are matched to the perfect film's by the least movement, which also names any vacant site, and a distance from the defect is from the nearest of that site and its H. r²SCAN and LAK are meta-GGAs, and HSE06 is a screened hybrid. A quadrupole coupling, as NMR sees it, is C_Q = eQV_zz/h, where V_zz is the largest principal value in size of the electric field gradient at the nucleus, with the atoms at rest and no spin. η is that tensor's asymmetry, from 0 to 1, and near 1 the sign of C_Q means little. Q is 2.85783 for ²H, −25.58 for ¹⁷O, 772 for ¹¹⁵In, 107 for ⁷¹Ga and 122 for ⁶⁷Zn, in mb (Pyykkö, Mol. Phys. 116, 1328, 2018), the last good to 8%. The cores are frozen, so their polarisation is left out. The atoms described are any H, any hydroxyl's O, the nearest metal to any H on metal and, where electrons are trapped, the nearby metal or pair of metals whose spheres gain most s electrons in r²SCAN. Beside an H, those must also match the metals that hold the electrons in our DFT code. If that leaves no O or no metal, the most changed one is added, which is that within 4 Å whose 1s level the defect moves most, up or down. In, Ga and Zn count as bonded to O within 2.65, 2.35 and 2.5 Å, and to H within 2.45, 2.2 and 2.25, and H to O within 1.3. Against PySCF's r²SCAN with all electrons in 11 small molecules, the gradients at In, Ga and Zn were on average 10 to 12% too small with the usual potentials, and 2 to 4% with semicore ones, which free the next s and p shells. With either they were about 4% too small at O, and 3% too large at H. In four cells of amorphous InGaZnO₄, semicore potentials raised In's by 10%, Ga's by 9% and Zn's by 4%. No value here is corrected for that. In five defects' cells with the usual potentials, a cutoff of 600 eV or four k-points moved an element's in r²SCAN by under 1% on average. No larger cell was tried, and no second code has repeated a film. Against seven measured couplings of Zn, Ga and O in crystalline oxides and hydroxides, r²SCAN's median miss was 20%, which misses our bar of 15%, LAK's 20% and HSE06's 18%. r²SCAN's were 20 to 26% too small at three Ga, 43% at the one Zn, and up to 17% too large at three O. With semicore potentials, which we tried afterwards, its median miss was 18%. We found none at In or H, or in a film."], "members": [{"note": "Its form leaves a lasting rearrangement of the film. Its form relaxes to another structure in HSE06.", "r²SCAN": 259.0, "LAK": 255.0, "HSE06": 275.0}, {"member": "cell 1, site 110, In 2 (4 O)", "LAK": 230.0, "HSE06": 245.0}, {"member": "cell 1, site 118, In 17 (5 O)", "r²SCAN": 271.0, "LAK": 269.0, "HSE06": 290.0}, {"r²SCAN": 371.0, "LAK": 367.0, "HSE06": 394.0}, {"member": "cell 2, site 94, In 4 (5 O)"}, {"r²SCAN": 302.0, "LAK": 297.0, "HSE06": 319.0}, {"r²SCAN": 124.0, "LAK": 123.0, "HSE06": 132.0}, {"member": "cell 3, site 164, In 5 (5 O)", "note": "Its form lies over another that a wider search found at its site.", "r²SCAN": 319.0, "LAK": 316.0, "HSE06": 340.0}, {"r²SCAN": 325.0, "LAK": 320.0, "HSE06": 343.0}, {"member": "cell 4, site 110, In 3 (5 O)", "note": "Its form leaves a lasting rearrangement of the film.", "r²SCAN": 362.0, "LAK": 356.0, "HSE06": 380.0}, {"member": "cell 5, site 89, from a later search, In 23 (5 O)", "note": "Its form lies over another that a wider search found at its site.", "r²SCAN": 202.0, "LAK": 199.0, "HSE06": 212.0}, {"member": "cell 6, site 78, In 31 (6 O)", "note": "Its form leaves a lasting rearrangement of the film. Its form lies over another that a wider search found at its site.", "r²SCAN": 223.0, "LAK": 221.0, "HSE06": 236.0}, {"member": "cell 6, site 78, from a later search, In 11 (5 O)", "note": "Its form leaves a lasting rearrangement of the film. Its form lies over another that a wider search found at its site.", "r²SCAN": 257.0, "LAK": 257.0, "HSE06": 270.0}]}, {"quantity": "the size of ¹¹⁵In's C_Q at a metal with a share of the trapped electrons at charge 0, in MHz", "methods_and_checks": ["Plane-wave PAW DFT in VASP 6.6.1, with the potentials In_d, Ga_d_GW, Zn, O and H, at 450 eV, in a periodic amorphous cell of about 72 metal atoms, made self-consistent at the one k-point (¼, ¼, ¼). Each run begins with a rough one in PBEsol, which in a charged cell gives a BRMIX warning, as it starts from neutral atoms. Every run is a single point at a structure that r²SCAN relaxed in our DFT code, in a cell that a learned potential had quenched. A defect's structure is a minimum from a search about one site. It needn't be the lowest there, nor its charge the stable one. The cell has one defect for about 100 O, and a uniform background cancels any charge. Its O are matched to the perfect film's by the least movement, which also names any vacant site, and a distance from the defect is from the nearest of that site and its H. r²SCAN and LAK are meta-GGAs, and HSE06 is a screened hybrid. A quadrupole coupling, as NMR sees it, is C_Q = eQV_zz/h, where V_zz is the largest principal value in size of the electric field gradient at the nucleus, with the atoms at rest and no spin. η is that tensor's asymmetry, from 0 to 1, and near 1 the sign of C_Q means little. Q is 2.85783 for ²H, −25.58 for ¹⁷O, 772 for ¹¹⁵In, 107 for ⁷¹Ga and 122 for ⁶⁷Zn, in mb (Pyykkö, Mol. Phys. 116, 1328, 2018), the last good to 8%. The cores are frozen, so their polarisation is left out. The atoms described are any H, any hydroxyl's O, the nearest metal to any H on metal and, where electrons are trapped, the nearby metal or pair of metals whose spheres gain most s electrons in r²SCAN. Beside an H, those must also match the metals that hold the electrons in our DFT code. If that leaves no O or no metal, the most changed one is added, which is that within 4 Å whose 1s level the defect moves most, up or down. In, Ga and Zn count as bonded to O within 2.65, 2.35 and 2.5 Å, and to H within 2.45, 2.2 and 2.25, and H to O within 1.3. Against PySCF's r²SCAN with all electrons in 11 small molecules, the gradients at In, Ga and Zn were on average 10 to 12% too small with the usual potentials, and 2 to 4% with semicore ones, which free the next s and p shells. With either they were about 4% too small at O, and 3% too large at H. In four cells of amorphous InGaZnO₄, semicore potentials raised In's by 10%, Ga's by 9% and Zn's by 4%. No value here is corrected for that. In five defects' cells with the usual potentials, a cutoff of 600 eV or four k-points moved an element's in r²SCAN by under 1% on average. No larger cell was tried, and no second code has repeated a film. Against seven measured couplings of Zn, Ga and O in crystalline oxides and hydroxides, r²SCAN's median miss was 20%, which misses our bar of 15%, LAK's 20% and HSE06's 18%. r²SCAN's were 20 to 26% too small at three Ga, 43% at the one Zn, and up to 17% too large at three O. With semicore potentials, which we tried afterwards, its median miss was 18%. We found none at In or H, or in a film."], "members": [{"member": "cell 1, site 118, In 17 (5 O)", "note": "Its form is shallow in r²SCAN, and may ionise in a larger cell.", "LAK": 157.0, "HSE06": 168.0}, {"note": "Its form is shallow in r²SCAN, and may ionise in a larger cell.", "LAK": 277.0, "HSE06": 284.0}, {"note": "Its form is shallow in r²SCAN, and may ionise in a larger cell.", "HSE06": 126.0}, {"member": "cell 2, site 94, In 4 (5 O)", "note": "Its form is shallow in r²SCAN, and may ionise in a larger cell. Its form relaxes to another structure in HSE06."}, {"member": "cell 3, site 164, In 21 (5 O)", "note": "Its form is shallow in r²SCAN, and may ionise in a larger cell.", "LAK": 198.0, "HSE06": 212.0}, {"member": "cell 3, site 164, In 5 (4 O)", "note": "Its form is shallow in r²SCAN, and may ionise in a larger cell.", "r²SCAN": 373.0, "LAK": 387.0, "HSE06": 403.0}, {"member": "cell 4, site 110, In 37 (4 O)", "r²SCAN": 188.0, "HSE06": 199.0}, {"member": "cell 4, site 110, In 8 (4 O)", "r²SCAN": 242.0, "HSE06": 256.0}, {"member": "cell 5, site 160, In 1 (4 O)", "r²SCAN": 150.0, "LAK": 159.0, "HSE06": 162.0}, {"member": "cell 5, site 160, In 14 (5 O)", "r²SCAN": 190.0, "HSE06": 202.0}, {"member": "cell 5, site 82, In 24 (5 O)", "r²SCAN": 119.0, "LAK": 124.0, "HSE06": 126.0}, {"member": "cell 5, site 82, In 27 (4 O)", "r²SCAN": 247.0, "LAK": 237.0, "HSE06": 256.0}, {"member": "cell 6, site 122, In 16 (4 O)", "note": "Its form relaxes to another structure in HSE06.", "r²SCAN": 201.0, "LAK": 217.0, "HSE06": 218.0}, {"member": "cell 6, site 78, In 7 (5 O)", "note": "Its form is shallow in r²SCAN, and may ionise in a larger cell.", "r²SCAN": 169.0, "LAK": 176.0, "HSE06": 180.0}]}, {"quantity": "the size of ¹⁷O's C_Q at the most changed O within 4 Å at charge +2, in MHz", "methods_and_checks": ["Plane-wave PAW DFT in VASP 6.6.1, with the potentials In_d, Ga_d_GW, Zn, O and H, at 450 eV, in a periodic amorphous cell of about 72 metal atoms, made self-consistent at the one k-point (¼, ¼, ¼). Each run begins with a rough one in PBEsol, which in a charged cell gives a BRMIX warning, as it starts from neutral atoms. Every run is a single point at a structure that r²SCAN relaxed in our DFT code, in a cell that a learned potential had quenched. A defect's structure is a minimum from a search about one site. It needn't be the lowest there, nor its charge the stable one. The cell has one defect for about 100 O, and a uniform background cancels any charge. Its O are matched to the perfect film's by the least movement, which also names any vacant site, and a distance from the defect is from the nearest of that site and its H. r²SCAN and LAK are meta-GGAs, and HSE06 is a screened hybrid. A quadrupole coupling, as NMR sees it, is C_Q = eQV_zz/h, where V_zz is the largest principal value in size of the electric field gradient at the nucleus, with the atoms at rest and no spin. η is that tensor's asymmetry, from 0 to 1, and near 1 the sign of C_Q means little. Q is 2.85783 for ²H, −25.58 for ¹⁷O, 772 for ¹¹⁵In, 107 for ⁷¹Ga and 122 for ⁶⁷Zn, in mb (Pyykkö, Mol. Phys. 116, 1328, 2018), the last good to 8%. The cores are frozen, so their polarisation is left out. The atoms described are any H, any hydroxyl's O, the nearest metal to any H on metal and, where electrons are trapped, the nearby metal or pair of metals whose spheres gain most s electrons in r²SCAN. Beside an H, those must also match the metals that hold the electrons in our DFT code. If that leaves no O or no metal, the most changed one is added, which is that within 4 Å whose 1s level the defect moves most, up or down. In, Ga and Zn count as bonded to O within 2.65, 2.35 and 2.5 Å, and to H within 2.45, 2.2 and 2.25, and H to O within 1.3. Against PySCF's r²SCAN with all electrons in 11 small molecules, the gradients at In, Ga and Zn were on average 10 to 12% too small with the usual potentials, and 2 to 4% with semicore ones, which free the next s and p shells. With either they were about 4% too small at O, and 3% too large at H. In four cells of amorphous InGaZnO₄, semicore potentials raised In's by 10%, Ga's by 9% and Zn's by 4%. No value here is corrected for that. In five defects' cells with the usual potentials, a cutoff of 600 eV or four k-points moved an element's in r²SCAN by under 1% on average. No larger cell was tried, and no second code has repeated a film. Against seven measured couplings of Zn, Ga and O in crystalline oxides and hydroxides, r²SCAN's median miss was 20%, which misses our bar of 15%, LAK's 20% and HSE06's 18%. r²SCAN's were 20 to 26% too small at three Ga, 43% at the one Zn, and up to 17% too large at three O. With semicore potentials, which we tried afterwards, its median miss was 18%. We found none at In or H, or in a film."], "members": [{"note": "Its form leaves a lasting rearrangement of the film. Its form relaxes to another structure in HSE06.", "r²SCAN": 1.88, "LAK": 1.89, "HSE06": 2.06}, {"r²SCAN": 2.57, "LAK": 2.4, "HSE06": 2.72}, {"member": "cell 1, site 118, O 144 (In3Zn)", "r²SCAN": 1.84, "LAK": 1.74, "HSE06": 1.91}, {"r²SCAN": 3.31, "LAK": 3.2, "HSE06": 3.39}, {"note": "Its form leaves a lasting rearrangement of the film.", "r²SCAN": 5.75, "LAK": 5.42, "HSE06": 6.03}, {"note": "Its form leaves a lasting rearrangement of the film. Its form lies over another that a wider search found at its site."}, {"note": "Its form leaves a lasting rearrangement of the film. Its form lies over another that a wider search found at its site."}, {"r²SCAN": 3.3, "LAK": 3.07, "HSE06": 3.43}, {"member": "cell 2, site 94, O 96 (In2Zn2)"}, {"note": "Its form leaves a lasting rearrangement of the film.", "r²SCAN": 1.98, "LAK": 1.86, "HSE06": 2.0}, {"LAK": 1.65}, {"r²SCAN": 4.88, "LAK": 4.59, "HSE06": 5.12}, {"note": "Its form lies over another that a wider search found at its site.", "r²SCAN": 3.78, "LAK": 3.57, "HSE06": 3.94}, {"r²SCAN": 2.19, "LAK": 2.01, "HSE06": 2.32}, {"member": "cell 4, site 110, O 93 (In3)", "note": "Its form leaves a lasting rearrangement of the film.", "r²SCAN": 5.64, "LAK": 5.27, "HSE06": 5.95}, {"r²SCAN": 5.44, "LAK": 5.13, "HSE06": 5.58}, {"member": "cell 4, site 84, O 144 (In3Zn)", "note": "Its form leaves a lasting rearrangement of the film.", "r²SCAN": 2.12, "LAK": 2.05, "HSE06": 2.05}, {"note": "Its form leaves a lasting rearrangement of the film.", "r²SCAN": 6.07, "LAK": 5.64, "HSE06": 6.32}, {"note": "Its form leaves a lasting rearrangement of the film.", "r²SCAN": 3.07, "LAK": 2.89, "HSE06": 3.18}, {"member": "cell 5, site 83, O 157 (InGaZn2)", "r²SCAN": 2.71, "LAK": 2.56, "HSE06": 2.88}, {"member": "cell 5, site 89, O 92 (In3Zn)", "note": "Its form leaves a lasting rearrangement of the film. Its form lies over another that a wider search found at its site.", "r²SCAN": 1.44, "LAK": 1.32, "HSE06": 1.56}, {"note": "Its form lies over another that a wider search found at its site.", "r²SCAN": 1.87, "LAK": 1.72, "HSE06": 1.96}, {"member": "cell 6, site 122, O 160 (In2Zn2)", "r²SCAN": 3.63, "LAK": 3.37, "HSE06": 3.85}, {"member": "cell 6, site 130, O 119 (In2Zn2)", "r²SCAN": 2.11, "LAK": 2.04, "HSE06": 2.21}, {"note": "Its form leaves a lasting rearrangement of the film."}, {"note": "Its form leaves a lasting rearrangement of the film. Its form lies over another that a wider search found at its site.", "r²SCAN": 4.26, "LAK": 3.97, "HSE06": 4.45}, {"note": "Its form leaves a lasting rearrangement of the film. Its form lies over another that a wider search found at its site.", "r²SCAN": 4.31, "LAK": 4.01, "HSE06": 4.51}]}, {"quantity": "the size of ¹⁷O's C_Q at the most changed O within 4 Å at charge 0, in MHz", "methods_and_checks": ["Plane-wave PAW DFT in VASP 6.6.1, with the potentials In_d, Ga_d_GW, Zn, O and H, at 450 eV, in a periodic amorphous cell of about 72 metal atoms, made self-consistent at the one k-point (¼, ¼, ¼). Each run begins with a rough one in PBEsol, which in a charged cell gives a BRMIX warning, as it starts from neutral atoms. Every run is a single point at a structure that r²SCAN relaxed in our DFT code, in a cell that a learned potential had quenched. A defect's structure is a minimum from a search about one site. It needn't be the lowest there, nor its charge the stable one. The cell has one defect for about 100 O, and a uniform background cancels any charge. Its O are matched to the perfect film's by the least movement, which also names any vacant site, and a distance from the defect is from the nearest of that site and its H. r²SCAN and LAK are meta-GGAs, and HSE06 is a screened hybrid. A quadrupole coupling, as NMR sees it, is C_Q = eQV_zz/h, where V_zz is the largest principal value in size of the electric field gradient at the nucleus, with the atoms at rest and no spin. η is that tensor's asymmetry, from 0 to 1, and near 1 the sign of C_Q means little. Q is 2.85783 for ²H, −25.58 for ¹⁷O, 772 for ¹¹⁵In, 107 for ⁷¹Ga and 122 for ⁶⁷Zn, in mb (Pyykkö, Mol. Phys. 116, 1328, 2018), the last good to 8%. The cores are frozen, so their polarisation is left out. The atoms described are any H, any hydroxyl's O, the nearest metal to any H on metal and, where electrons are trapped, the nearby metal or pair of metals whose spheres gain most s electrons in r²SCAN. Beside an H, those must also match the metals that hold the electrons in our DFT code. If that leaves no O or no metal, the most changed one is added, which is that within 4 Å whose 1s level the defect moves most, up or down. In, Ga and Zn count as bonded to O within 2.65, 2.35 and 2.5 Å, and to H within 2.45, 2.2 and 2.25, and H to O within 1.3. Against PySCF's r²SCAN with all electrons in 11 small molecules, the gradients at In, Ga and Zn were on average 10 to 12% too small with the usual potentials, and 2 to 4% with semicore ones, which free the next s and p shells. With either they were about 4% too small at O, and 3% too large at H. In four cells of amorphous InGaZnO₄, semicore potentials raised In's by 10%, Ga's by 9% and Zn's by 4%. No value here is corrected for that. In five defects' cells with the usual potentials, a cutoff of 600 eV or four k-points moved an element's in r²SCAN by under 1% on average. No larger cell was tried, and no second code has repeated a film. Against seven measured couplings of Zn, Ga and O in crystalline oxides and hydroxides, r²SCAN's median miss was 20%, which misses our bar of 15%, LAK's 20% and HSE06's 18%. r²SCAN's were 20 to 26% too small at three Ga, 43% at the one Zn, and up to 17% too large at three O. With semicore potentials, which we tried afterwards, its median miss was 18%. We found none at In or H, or in a film."], "members": [{"r²SCAN": 4.41, "LAK": 4.01, "HSE06": 4.6}, {"member": "cell 1, site 118, O 98 (In4)", "note": "Its form is shallow in r²SCAN, and may ionise in a larger cell.", "r²SCAN": 2.54, "LAK": 2.39, "HSE06": 2.6}, {"r²SCAN": 3.58, "LAK": 3.44, "HSE06": 3.69}, {"r²SCAN": 4.98, "LAK": 4.71, "HSE06": 5.15}, {"note": "Its form is shallow in r²SCAN, and may ionise in a larger cell.", "r²SCAN": 1.86, "LAK": 1.77, "HSE06": 1.91}, {"r²SCAN": 5.7, "LAK": 5.37, "HSE06": 5.9}, {"note": "Its form is shallow in r²SCAN, and may ionise in a larger cell. Its form relaxes to another structure in HSE06.", "LAK": 4.0}, {"r²SCAN": 4.35, "HSE06": 4.52}, {"r²SCAN": 3.14, "HSE06": 3.23}, {"r²SCAN": 6.33, "LAK": 5.84, "HSE06": 6.55}, {"member": "cell 3, site 164, O 132 (In3Zn)", "note": "Its form is shallow in r²SCAN, and may ionise in a larger cell.", "r²SCAN": 3.49, "LAK": 3.36, "HSE06": 3.54}, {"r²SCAN": 3.2, "LAK": 2.96, "HSE06": 3.43}, {"member": "cell 4, site 110, O 89 (In2Ga)", "r²SCAN": 4.33, "LAK": 3.88, "HSE06": 4.65}, {"r²SCAN": 2.82, "LAK": 2.64, "HSE06": 2.99}, {"member": "cell 4, site 84, O 134 (InGaZn2)", "r²SCAN": 4.38, "LAK": 4.11, "HSE06": 4.6}, {"member": "cell 5, site 160, O 91 (In3Zn)", "r²SCAN": 3.04, "LAK": 2.78, "HSE06": 3.22}, {"r²SCAN": 5.65, "LAK": 5.31, "HSE06": 5.86}, {"member": "cell 5, site 83, O 160 (In2Ga)", "r²SCAN": 5.02, "LAK": 4.62, "HSE06": 5.33}, {"member": "cell 5, site 89, O 92 (In3Zn)", "note": "Its form relaxes to another structure in HSE06.", "r²SCAN": 5.51, "LAK": 5.13, "HSE06": 5.72}, {"note": "Its form relaxes to another structure in HSE06.", "r²SCAN": 3.0, "LAK": 2.8, "HSE06": 3.09}, {"note": "Its form is shallow in r²SCAN, and may ionise in a larger cell.", "r²SCAN": 5.34, "LAK": 5.02, "HSE06": 5.56}]}, {"quantity": "the size of ⁶⁷Zn's C_Q at a metal with a share of the trapped electrons at charge 0, in MHz", "methods_and_checks": ["Plane-wave PAW DFT in VASP 6.6.1, with the potentials In_d, Ga_d_GW, Zn, O and H, at 450 eV, in a periodic amorphous cell of about 72 metal atoms, made self-consistent at the one k-point (¼, ¼, ¼). Each run begins with a rough one in PBEsol, which in a charged cell gives a BRMIX warning, as it starts from neutral atoms. Every run is a single point at a structure that r²SCAN relaxed in our DFT code, in a cell that a learned potential had quenched. A defect's structure is a minimum from a search about one site. It needn't be the lowest there, nor its charge the stable one. The cell has one defect for about 100 O, and a uniform background cancels any charge. Its O are matched to the perfect film's by the least movement, which also names any vacant site, and a distance from the defect is from the nearest of that site and its H. r²SCAN and LAK are meta-GGAs, and HSE06 is a screened hybrid. A quadrupole coupling, as NMR sees it, is C_Q = eQV_zz/h, where V_zz is the largest principal value in size of the electric field gradient at the nucleus, with the atoms at rest and no spin. η is that tensor's asymmetry, from 0 to 1, and near 1 the sign of C_Q means little. Q is 2.85783 for ²H, −25.58 for ¹⁷O, 772 for ¹¹⁵In, 107 for ⁷¹Ga and 122 for ⁶⁷Zn, in mb (Pyykkö, Mol. Phys. 116, 1328, 2018), the last good to 8%. The cores are frozen, so their polarisation is left out. The atoms described are any H, any hydroxyl's O, the nearest metal to any H on metal and, where electrons are trapped, the nearby metal or pair of metals whose spheres gain most s electrons in r²SCAN. Beside an H, those must also match the metals that hold the electrons in our DFT code. If that leaves no O or no metal, the most changed one is added, which is that within 4 Å whose 1s level the defect moves most, up or down. In, Ga and Zn count as bonded to O within 2.65, 2.35 and 2.5 Å, and to H within 2.45, 2.2 and 2.25, and H to O within 1.3. Against PySCF's r²SCAN with all electrons in 11 small molecules, the gradients at In, Ga and Zn were on average 10 to 12% too small with the usual potentials, and 2 to 4% with semicore ones, which free the next s and p shells. With either they were about 4% too small at O, and 3% too large at H. In four cells of amorphous InGaZnO₄, semicore potentials raised In's by 10%, Ga's by 9% and Zn's by 4%. No value here is corrected for that. In five defects' cells with the usual potentials, a cutoff of 600 eV or four k-points moved an element's in r²SCAN by under 1% on average. No larger cell was tried, and no second code has repeated a film. Against seven measured couplings of Zn, Ga and O in crystalline oxides and hydroxides, r²SCAN's median miss was 20%, which misses our bar of 15%, LAK's 20% and HSE06's 18%. r²SCAN's were 20 to 26% too small at three Ga, 43% at the one Zn, and up to 17% too large at three O. With semicore potentials, which we tried afterwards, its median miss was 18%. We found none at In or H, or in a film."], "members": [{"member": "cell 1, site 118, Zn 59 (3 O)", "note": "Its form is shallow in r²SCAN, and may ionise in a larger cell.", "r²SCAN": 27.2, "LAK": 28.8, "HSE06": 28.6}, {"r²SCAN": 19.7, "LAK": 20.4}, {"member": "cell 4, site 84, Zn 65 (3 O)", "r²SCAN": 10.4, "LAK": 10.4, "HSE06": 10.7}, {"member": "cell 4, site 84, Zn 68 (3 O)", "r²SCAN": 30.5, "LAK": 31.4, "HSE06": 31.4}, {"member": "cell 5, site 83, Zn 48 (3 O)", "r²SCAN": 11.7, "LAK": 12.5, "HSE06": 12.6}, {"member": "cell 5, site 89, Zn 66 (3 O)", "note": "Its form relaxes to another structure in HSE06.", "r²SCAN": 10.3, "LAK": 11.4, "HSE06": 11.4}, {"member": "cell 6, site 78, Zn 67 (3 O)", "note": "Its form is shallow in r²SCAN, and may ionise in a larger cell.", "r²SCAN": 11.3, "LAK": 12.0, "HSE06": 12.1}]}, {"quantity": "the size of ⁶⁷Zn's C_Q at the most changed metal within 4 Å at charge +2, in MHz", "methods_and_checks": ["Plane-wave PAW DFT in VASP 6.6.1, with the potentials In_d, Ga_d_GW, Zn, O and H, at 450 eV, in a periodic amorphous cell of about 72 metal atoms, made self-consistent at the one k-point (¼, ¼, ¼). Each run begins with a rough one in PBEsol, which in a charged cell gives a BRMIX warning, as it starts from neutral atoms. Every run is a single point at a structure that r²SCAN relaxed in our DFT code, in a cell that a learned potential had quenched. A defect's structure is a minimum from a search about one site. It needn't be the lowest there, nor its charge the stable one. The cell has one defect for about 100 O, and a uniform background cancels any charge. Its O are matched to the perfect film's by the least movement, which also names any vacant site, and a distance from the defect is from the nearest of that site and its H. r²SCAN and LAK are meta-GGAs, and HSE06 is a screened hybrid. A quadrupole coupling, as NMR sees it, is C_Q = eQV_zz/h, where V_zz is the largest principal value in size of the electric field gradient at the nucleus, with the atoms at rest and no spin. η is that tensor's asymmetry, from 0 to 1, and near 1 the sign of C_Q means little. Q is 2.85783 for ²H, −25.58 for ¹⁷O, 772 for ¹¹⁵In, 107 for ⁷¹Ga and 122 for ⁶⁷Zn, in mb (Pyykkö, Mol. Phys. 116, 1328, 2018), the last good to 8%. The cores are frozen, so their polarisation is left out. The atoms described are any H, any hydroxyl's O, the nearest metal to any H on metal and, where electrons are trapped, the nearby metal or pair of metals whose spheres gain most s electrons in r²SCAN. Beside an H, those must also match the metals that hold the electrons in our DFT code. If that leaves no O or no metal, the most changed one is added, which is that within 4 Å whose 1s level the defect moves most, up or down. In, Ga and Zn count as bonded to O within 2.65, 2.35 and 2.5 Å, and to H within 2.45, 2.2 and 2.25, and H to O within 1.3. Against PySCF's r²SCAN with all electrons in 11 small molecules, the gradients at In, Ga and Zn were on average 10 to 12% too small with the usual potentials, and 2 to 4% with semicore ones, which free the next s and p shells. With either they were about 4% too small at O, and 3% too large at H. In four cells of amorphous InGaZnO₄, semicore potentials raised In's by 10%, Ga's by 9% and Zn's by 4%. No value here is corrected for that. In five defects' cells with the usual potentials, a cutoff of 600 eV or four k-points moved an element's in r²SCAN by under 1% on average. No larger cell was tried, and no second code has repeated a film. Against seven measured couplings of Zn, Ga and O in crystalline oxides and hydroxides, r²SCAN's median miss was 20%, which misses our bar of 15%, LAK's 20% and HSE06's 18%. r²SCAN's were 20 to 26% too small at three Ga, 43% at the one Zn, and up to 17% too large at three O. With semicore potentials, which we tried afterwards, its median miss was 18%. We found none at In or H, or in a film."], "members": [{"note": "Its form leaves a lasting rearrangement of the film.", "r²SCAN": 48.3, "LAK": 49.4, "HSE06": 48.4}, {"note": "Its form leaves a lasting rearrangement of the film. Its form lies over another that a wider search found at its site."}, {"note": "Its form leaves a lasting rearrangement of the film. Its form lies over another that a wider search found at its site."}, {"r²SCAN": 46.1, "LAK": 46.3, "HSE06": 48.9}, {"note": "Its form leaves a lasting rearrangement of the film.", "r²SCAN": 49.3, "LAK": 49.9, "HSE06": 50.7}, {"r²SCAN": 56.2, "LAK": 57.2, "HSE06": 56.5}, {"member": "cell 4, site 84, Zn 65 (3 O)", "note": "Its form leaves a lasting rearrangement of the film.", "r²SCAN": 54.9, "LAK": 55.7, "HSE06": 55.6}, {"member": "cell 5, site 160, Zn 59 (4 O)", "note": "Its form leaves a lasting rearrangement of the film.", "LAK": 13.5, "HSE06": 13.7}, {"member": "cell 5, site 82, Zn 59 (3 O)", "note": "Its form leaves a lasting rearrangement of the film.", "r²SCAN": 49.2, "LAK": 50.0, "HSE06": 49.9}, {"member": "cell 5, site 89, Zn 65 (6 O)", "note": "Its form leaves a lasting rearrangement of the film. Its form lies over another that a wider search found at its site.", "r²SCAN": 22.0, "LAK": 22.6, "HSE06": 22.4}, {"member": "cell 6, site 122, Zn 60 (4 O)", "r²SCAN": 21.5, "LAK": 21.9, "HSE06": 21.8}, {"member": "cell 6, site 130, Zn 48 (3 O)", "r²SCAN": 49.3, "LAK": 50.2, "HSE06": 49.8}, {"note": "Its form leaves a lasting rearrangement of the film."}]}]}